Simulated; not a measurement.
{"formula": "ScInF4", "space_group": "C2/c", "property": "point defect", "of": {"defect": "Cr on Sc's site"}, "method": {"name": "r²SCAN supercell at one k-point, searched from several starting structures in PBEsol, corrected for its size, and set against HSE06's band edges", "program": "VASP 6.6.1, with our DFT code for the band edges and the permittivity, and pydefect 0.10.1 for the correction", "known_error": "Twenty-nine levels of Ti to Cu, nearly all in tetrahedral semiconductors, were 0.2 eV from measured ones on average, but both in gaps of over 3.5 eV were 0.8 too high; formation energies were 0.5 eV off for Schottky and Frenkel pairs, nearly all in halides, and a like calculation of neutral oxygen vacancies was 0.8 eV off."}, "notes": ["Charges from +3 to −3 were calculated, in a supercell of 60 atoms whose images lie 10.3 Å apart. There, at one mean-value k-point, away from Γ, VASP relaxed 51 defect structures with PBEsol, and then, with r²SCAN, the best at each charge that the defect held. A relaxation stops, often at its first step in the second functional, once it is predicted to gain under 4 meV more in the first or 8 meV in the second, and that gain is counted. One that runs out of steps may have up to 50 meV left. The size correction (after Kumagai and Oba) uses a static permittivity of 13 to 39 by axis.", "Only the nearest neighbours are listed, so longer bonds may be left out.", "The remaining notes are on the crystal's structure and ground state.", "The gap of a halide in r²SCAN is typically 25 to 35% too narrow, by our tests."], "caution": "Some of these results are doubtful; see the notes after them.", "structure": {"cell": {"a": 13.426, "b": 5.235, "c": 5.733, "beta": 106.05}, "sites": [["Sc", "4c", 0.25, 0.25, 0], ["In", "4e", 0, 0.2521, 0.25], ["F", "8f", 0.1078, 0.1024, 0.9403], ["F", "8f", 0.2084, 0.4564, 0.6865]], "relaxed_in": "r²SCAN", "starting_structure": "a calculated one from the Alexandria database"}, "values": {"stable_charges": null, "transition_levels": null, "formation_energy_with_fermi_level_at_valence_band_top_eV": null, "formation_energy_with_fermi_level_in_mid_gap_eV": null}, "ground_state": {"method": "r²SCAN", "program": "our DFT code", "energy_above_hull_meV_per_atom": 16, "magnetic_order": "none"}, "notes_on_the_results": {"notes": ["The band edges are HSE06's, by our DFT code, 3.7 eV apart. Aligned by the mean electrostatic potential, HSE06's valence-band top lies 0.20 eV below r²SCAN's, and its conduction-band bottom 0.46 eV above r²SCAN's, whose gap is 3.00 eV with the supercell's settings. Unless it is said below, a deep level stays put while those edges move, so its depth changes by that edge's shift.", "The defect's levels aren't settled, since at a charge of +3 and −1 a run didn't finish or didn't settle, and at a charge of −3 the whole cell rearranged. Started from the same rearrangement, the perfect supercell gains nothing that matters in PBEsol, so the rearrangement is the defect's own, and reaches too far for this cell.", "The study goes on without counting those runs of the defect, so none of the numbers below is settled. That leaves no calculated state at a charge of +3, though one there may be stable. It may lie far lower, so any formation energy below may be far too high, and any charge beyond those that were calculated is a guess. As the Fermi level rises through the gap, the defect's charge goes from 0 to −1, then −2. (0/−1) lies 2.12 eV above the valence-band top and 1.55 eV below the conduction-band bottom. (−1/−2) lies 3.28 eV above the valence-band top and 0.40 eV below the conduction-band bottom.", "At a charge of 0, with three unpaired electrons and 97% of the atoms' spin on one Cr, it has 6 F at 1.89 to 1.93 Å, where Sc had 6 F at 2.00 to 2.04 Å. At a charge of −1, with four unpaired electrons and 97% of the atoms' spin on one Cr, it has 6 F at 1.97 to 2.15 Å, where Sc had 6 F at 2.00 to 2.04 Å. At a charge of −2, with five unpaired electrons and 86% of the atoms' spin on one Cr, it has 6 F at 1.99 to 2.31 Å, where Sc had 6 F at 2.00 to 2.04 Å.", "Formation energy, not settled: −0.11 eV with the Fermi level in mid-gap (−0.11 eV at the valence-band top and −2.06 eV at the conduction-band bottom), under the conditions of growth that favour the defect most, with chemical potentials, counted from the elements at 0 K, of −1.20 eV for Cr and −5.78 eV for Sc, in equilibrium with solid ScF₃ from the Materials Project and solid ScCrF₆ from our own calculations. Where the energy is below zero, the defect would form until it had moved the Fermi level. These energies put the crystal 16 meV per atom above its competing phases of other formulas, which is within the functional's error, so it is taken as level with them, which narrows the chemical potentials' range or fixes them.", "At a charge of −1 the defect can capture a hole from the valence-band top, which frees 2.12 eV. Its luminescence isn't settled, since its levels aren't, so these numbers are only for information. The atoms then move, by 4.1 amu^½ Å in mass-weighted distance, and give 1.71 eV to phonons, so the emission peaks at 0.41 eV. Of that relaxation, 0.49 eV is the correction for the cell's size, mostly for the ions' polarisation beyond it. The motion and its forces are only those within the cell. By the forces that set off that motion, the phonons' mean energy is 39 meV, and so the Huang–Rhys factor is 44. That makes the band 0.61 eV wide at half its height in the cold, and 0.76 eV at 300 K. The two states' parabolas cross 0.02 eV up, which is the classical barrier to capture without light. Any error in HSE06's gap passes into these energies.", "At a charge of +3, +1, −1 and −3 at least one starting structure didn't settle, or rearranged the whole cell, and is left out. Where Cr has a partly filled d or f shell, its levels are less sure, since r²SCAN misplaces such a shell.", "These further numbers aren't settled. Another state at a charge of −3 isn't counted, since the whole cell rearranged. If it is counted, then by r²SCAN's own states, at +1, 0, −1, −2 and −3, (−1/−3) lies 0.60 eV below the conduction-band bottom."]}, "run_times": {"this_property": ["Our DFT code, r²SCAN single point (12 atoms, 48 k-points): 6 s on 4 vCPUs (AMD EPYC).", "Our DFT code, HSE06 single point with band energies (12 atoms, 48 k-points, bands at 2 k-points): 67 s on 16 vCPUs (AMD EPYC).", "Our DFT code, r²SCAN single point with band energies (12 atoms, 100 k-points, bands at 4 k-points): 9 s on 4 vCPUs (AMD EPYC).", "Our DFT code, r²SCAN DFPT Γ-point phonons, permittivity and Born charges with their ground state (12 atoms, 75 k-points, further k-points of its own for the field's response): 51 s on 16 vCPUs (AMD EPYC).", "pydefect, finite-size charge corrections, 35 runs: 2 to 4 s each on 4 vCPUs, summing to 81 s.", "Its runs, timed or not, include those on the perfect crystal, and any on an element, but not those behind its hull of competing phases."]}}